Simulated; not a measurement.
{"series": "Guests put into the same voids of amorphous Ni₆₀Nb₄₀, in which only the guest changes", "guest": "La", "host": "amorphous Ni₆₀Nb₄₀", "what": "One extra La atom, put in turn into each cell's roomiest void and the roomiest that lies 4.5 Å or more from that, and the lowest way that was found out of the place in which it comes to rest. That can be the site of a host atom, which it has pushed away. These are single hops, often uphill or with neighbours moving too, and not a path across the film.", "method": "Plane-wave PAW DFT in our DFT code, in neutral cells at the host's own lattice, with a Gaussian smearing of 0.1 eV and no vibrational terms. r²SCAN relaxed the atoms to about 0.025 eV/Å, and ran climbing-image elastic bands to 0.06, at the one k-point (¼, ¼, ¼) and without the program's default test that a top has only one unstable direction. Its energies are single points with a search for lower electronic states, on a shifted 2×2×2 mesh, with a smooth cutoff centred on 510 eV, and are extrapolated to no smearing. PBEsol and RPBE have the same structures, scaled to the host's volume in that functional, with no relaxation or search of their own, so a very low barrier can come out negative. They start from r²SCAN's state, or for a foreign guest from V to Ni afresh, with a moment on it.", "search": "The learned potential PET-MAD-S 1.6 let the guest fall, up to six times, to any lower state that it found within 2 Å or behind a barrier under 0.3 eV. It then pulled it in up to 16 directions until it rested in a well 2 Å or more away, and relaxed up to six of those paths. r²SCAN ran up to four of the lowest. From r²SCAN's start, another learned potential then made bands to up to 32 points around the guest, and r²SCAN ran up to three of the lowest. Where r²SCAN met a lower start, both searches proposed again from there, for up to six rounds in all. r²SCAN's lowest band from the last start that moves the guest 1.8 Å or more is given, with any that ends in a well preferred.", "definitions": "The solution energy is the cell's with the guest, less the host's and that of an atom of the guest's element. Where the host relaxed to a lower state once the guest was taken out, that state is the reference (host_settled_by_eV). The barrier is the path's top over its start, and the top over the element is the sum of those two. Any settling of the glass along the path counts in its top and end. An element's reference is its crystal, relaxed in each functional: double hexagonal close-packed La. A rate is (kT/h) exp(−barrier/kT), with that prefactor assumed, for a guest that is already at the start. It ignores the hop back, and so is no rate of diffusion. Neighbours lie within 0.45 Å of the sum of the two covalent radii. Charges and volumes are Bader's, and are null where the program warned of unstable basins at or beside the guest, and for Be, whose charges proved erratic. Moments are Hirshfeld's, and in a host that is otherwise no magnet a small one on the cell alone may be an artefact. atoms_near lists those within 3.6 Å of the guest, by their x, y and z from it in Å. band is at the one k-point, and gives each image's distance of the guest from its start in Å, and its energy in eV. Of the other bands, an unfinished one was usually stopped as too high, so its top is no saddle, and one to no well ends under 0.05 eV below its top. band's_warnings are the program's own codes. estimated_change_at_a_relaxed_volume_eV comes from the pressures and the bulk modulus, and isn't included in any value.", "lab_check": "This missed its check. In 16 scored cases in glasses of metals alone, the main method's mean barrier was on average 48% from the measured activation energy of diffusion (Hahn et al., 1987; Dörner and Mehrer, 1991; Sharma et al., 1994; Faupel et al., 2003; Rigoni et al., 2024), and too low in all, where our mark was 20%. So these single hops' barriers and rates shouldn't be taken for those of long-range diffusion. Changes between guests in one glass were off by a mean of 0.18 eV, or 65% of their measured size, and 8 of the 8 over 0.3 eV had the right sign. Ag's mean barrier in CuZr was 32% over a doubtful measurement that we had set aside beforehand. No solution energy was checked.", "known_errors": "Sites differ, so in nitrides and carbides a case's mean solution energy has a standard error of about 0.24 eV (34% of its typical size), and its mean barrier one of 0.23 eV (18%). In other hosts those are 0.16 eV (26%) and 0.18 eV (16%). A missed path leaves a barrier too high, and a missed site leaves a solution energy too high and usually its barrier too low. A settling of the glass that no run exposed counts as binding, and leaves a solution energy too low. The later rounds of the search lowered the first round's top by over 0.1 eV in 161 of 791 voids. In 5% of hops the motion across the top is chiefly the host's, so the barrier of the guest's own step may differ. In 15 cases, a search twice as hard from another seed moved 90 solution energies by a mean of 0.24 eV (31% of their mean size): 22 down and 14 up by over 0.1 eV, and at worst by 2.0. It moved 88 barriers by a mean of 0.29 eV (22% of their mean size): 22 down and 24 up by over 0.1 eV, and at worst by 2.5. It moved those 15 cases' mean barriers by a mean of 0.16 eV (12% of their mean size). Going from the one k-point to the mesh moved 1309 barriers of voids and vacancies by a mean of 0.05 eV (5% of their mean size), and a 3×3×3 mesh then moved 16 voids' barriers by a mean of 0.02 eV (1% of their mean size). VASP's r²SCAN, on the same structures, differed from 23 barriers by a mean of 0.005 eV (0.5% of their mean size). The test of a top's order left 13 voids' barriers unchanged, 12 of them in metallic glasses. Three more, in trial cells of nitrides, gave no comparison, as the repeat found a lower start. No larger cell was tried.", "the_host": {"cells": "3 periodic cells with no surface, chosen from four or five for a low energy and no strong Bragg peak, though so small a cell can be partly ordered or demixed. Learned potentials quenched them from the melt (NEP89, under 1 GPa, at about 1, 2 and 6 K/ps). The learned PET-MAD-S 1.6 annealed each briefly and kept whichever of 580 or more local disturbances, swaps of unlike atoms among them, lowered it, and r²SCAN relaxed it to about zero stress. Such a glass can still settle further, and a deposited film can be more porous, less pure or crystalline.", "atoms_in_a_cell": {"Nb": 40, "Ni": 60}, "in_r²SCAN_without_spin": {"density_g_cm3": 8.9, "one_cell's_rough_bulk_modulus_GPa": 210, "states_at_the_Fermi_level_per_eV_and_atom": 0.9, "mean_Bader_charges_e": {"Nb": 0.94, "Ni": -0.62}}}, "over_the_voids": {"solution_energy_eV": {"count": 6, "mean": {"r²SCAN": 1.96, "PBEsol": 1.79, "RPBE": 1.75}, "r²SCAN's_range": [0.0, 3.27], "r²SCAN's_standard_error": 0.46, "methods'_agreement_beyond_0.05_eV": {"on_each_member's_sign": {"agree": 5, "disagree": 0, "too_close_to_tell": 1}, "on_each_pair's_order": {"agree": 12, "disagree": 0, "too_close_to_tell": 3}}}, "barrier_eV": {"count": 6, "mean": {"r²SCAN": 1.72, "PBEsol": 1.82, "RPBE": 1.64}, "r²SCAN's_range": [2.58], "r²SCAN's_standard_error": 0.24, "methods'_agreement_beyond_0.05_eV": {"on_each_member's_sign": {"agree": 6, "disagree": 0}, "on_each_pair's_order": {"agree": 13, "disagree": 1, "too_close_to_tell": 1}}}, "top_over_the_element_eV": {"count": 6, "mean": {"r²SCAN": 3.69, "PBEsol": 3.61, "RPBE": 3.39}, "r²SCAN's_range": [2.58, 4.45], "r²SCAN's_standard_error": 0.32, "methods'_agreement_beyond_0.05_eV": {"on_each_member's_sign": {"agree": 6, "disagree": 0}, "on_each_pair's_order": {"agree": 14, "disagree": 0, "too_close_to_tell": 1}}}}, "voids": [{"cell": 1, "took_the_site_of_a_host_atom": "Nb", "solution_energy_eV": {"r²SCAN": 1.84, "PBEsol": 1.72, "RPBE": 1.76}, "barrier_eV": {"r²SCAN": 2.29, "PBEsol": 2.41, "RPBE": 2.15}, "top_over_the_element_eV": {"r²SCAN": 4.14, "PBEsol": 4.13, "RPBE": 3.9}, "end_over_start_eV": {"r²SCAN": 1.93, "PBEsol": 1.95, "RPBE": 1.7}, "log10_of_the_hop's_rate_per_s": {"100 °C": {"r²SCAN": -18.1, "PBEsol": -19.6, "RPBE": -16.1, "spread": 3.5}, "400 °C": {"r²SCAN": -4.0, "PBEsol": -4.9, "RPBE": -2.9, "spread": 2.0}}, "in_r²SCAN": {"start's_distance_from_the_void_Å": 1.8, "at_the_start": {"neighbours": {"Nb": {"count": 10, "shortest_Å": 2.88, "mean_Å": 3.36}, "Ni": {"count": 7, "shortest_Å": 2.56, "mean_Å": 2.9}}, "charge_e": 0.9, "volume_Å³": 19.0, "moment_μB": 0.0, "atoms_near": "Ni 0.37 -1.75 1.83; Ni -1.56 -0.28 -2.08; Ni -2.54 0.72 0.30; Ni 2.26 -1.65 0.09; Nb 0.60 0.88 -2.68; Nb -0.49 -2.83 -0.89; Ni 0.94 2.81 -0.60; Nb -0.05 1.09 2.89; Ni 1.78 2.09 1.54; Nb 2.94 1.06 -0.64; Nb -1.74 2.47 -1.27; Nb -2.07 -1.42 2.11; Nb 2.53 -0.46 2.25; Ni 2.61 -0.91 -2.11; Nb -0.69 3.24 1.33"}, "host_atoms_displaced_over_1_Å_at_the_start": {"Nb": 1, "Ni": 3}, "rise_in_the_cell's_pressure_on_insertion_GPa": 4.63, "estimated_change_at_a_relaxed_volume_eV": {"solution_energy": -0.43, "barrier": -0.23}, "at_the_top": {"neighbours": {"Nb": {"count": 9, "shortest_Å": 2.68, "mean_Å": 3.36}, "Ni": {"count": 9, "shortest_Å": 2.63, "mean_Å": 3.1}}, "charge_e": 0.91, "volume_Å³": 19.8, "moment_μB": 0.0, "atoms_near": "Ni -0.01 1.45 -2.20; Ni -1.84 1.75 -0.75; Nb 2.10 -1.59 -0.47; Ni -2.00 1.06 1.77; Ni -0.38 2.67 1.02; Nb 0.24 -0.11 2.91; Nb -3.05 -0.79 -0.42; Ni 2.47 -0.47 1.97; Nb 0.30 -1.08 -3.02; Nb 0.49 -2.83 1.48; Ni 3.05 1.11 0.29; Ni 0.01 -3.12 -1.25; Ni -2.12 0.23 -2.61; Nb -2.44 -1.44 2.12"}, "moving_most_across_the_top": "Ni, 2.9 Å from the guest", "at_the_end": {"neighbours": {"Nb": {"count": 8, "shortest_Å": 2.72, "mean_Å": 3.26}, "Ni": {"count": 10, "shortest_Å": 2.68, "mean_Å": 3.13}}, "charge_e": 0.83, "volume_Å³": 19.5, "moment_μB": 0.0}, "jump_Å": 3.07, "neighbours_left_behind": 8, "other_atoms_that_moved_over_1_Å": ["Ni 2.2", "Nb 2.2", "Nb 1.9", "Ni 1.2", "Ni 1.0"], "band": [[0.0, 0.0], [0.2, 0.2], [0.6, 0.22], [0.8, 0.7], [1.3, 1.81], [1.8, 2.11], [2.2, 2.13], [2.4, 2.08], [2.7, 2.23], [2.9, 2.06], [3.1, 1.94]], "other_bands'_tops_eV": ["2.27"], "moved_with_spin": false, "rise_in_the_cell's_pressure_from_start_to_top_GPa": 1.12}}, {"cell": 1, "took_the_site_of_a_host_atom": "Ni", "doubts": ["Some of these results are doubtful; see the notes after them."], "solution_energy_eV": {"r²SCAN": 1.86, "PBEsol": 1.7, "RPBE": 1.73}, "barrier_eV": {"r²SCAN": 1.19, "PBEsol": 1.29, "RPBE": 1.17}, "top_over_the_element_eV": {"r²SCAN": 3.04, "PBEsol": 2.99, "RPBE": 2.89}, "end_over_start_eV": {"r²SCAN": 0.54, "PBEsol": 0.49, "RPBE": 0.56}, "log10_of_the_hop's_rate_per_s": {"100 °C": {"r²SCAN": -3.1, "PBEsol": -4.5, "RPBE": -2.9, "spread": 1.6}, "400 °C": {"r²SCAN": 4.3, "PBEsol": 3.5, "RPBE": 4.4, "spread": 0.9}}, "in_r²SCAN": {"start's_distance_from_the_void_Å": 1.8, "at_the_start": {"neighbours": {"Nb": {"count": 7, "shortest_Å": 2.85, "mean_Å": 3.25}, "Ni": {"count": 11, "shortest_Å": 2.49, "mean_Å": 3.06}}, "charge_e": 0.88, "volume_Å³": 18.6, "moment_μB": 0.0, "atoms_near": "Ni -1.24 -1.31 -1.72; Ni 2.48 -0.89 -0.12; Ni -2.63 -0.44 -0.03; Ni 1.69 0.13 2.10; Nb -1.60 1.55 1.78; Nb 0.69 -2.44 1.31; Ni -0.23 2.83 -0.63; Nb -1.12 1.41 -2.40; Ni 0.62 -0.53 -3.00; Ni -0.42 -0.52 3.06; Nb 2.32 2.09 0.52; Ni -2.64 2.06 -0.33; Nb 1.84 1.68 -2.30; Ni 0.60 2.24 2.59; Ni -0.75 -3.32 -0.76; Nb 1.53 -2.70 -1.71"}, "host_atoms_displaced_over_1_Å_at_the_start": {"Ni": 1}, "rise_in_the_cell's_pressure_on_insertion_GPa": 4.55, "estimated_change_at_a_relaxed_volume_eV": {"solution_energy": -0.41, "barrier": -0.11}, "at_the_top": {"neighbours": {"Nb": {"count": 10, "shortest_Å": 3.03, "mean_Å": 3.57}, "Ni": {"count": 10, "shortest_Å": 2.29, "mean_Å": 2.91}}, "charge_e": 0.97, "volume_Å³": 18.0, "moment_μB": 0.0}, "moving_most_across_the_top": "Ni, 2.3 Å from the guest", "at_the_end": {"neighbours": {"Nb": {"count": 7, "shortest_Å": 2.82, "mean_Å": 3.24}, "Ni": {"count": 9, "shortest_Å": 2.3, "mean_Å": 2.97}}, "charge_e": 0.73, "volume_Å³": 18.3, "moment_μB": 0.0}, "jump_Å": 1.8, "neighbours_left_behind": 7, "other_atoms_that_moved_over_1_Å": ["Ni 3.5", "Ni 2.5"], "band": [[0.0, 0.0], [0.4, 0.19], [0.6, 0.94], [0.8, 0.89], [0.7, 0.41], [0.9, 0.03], [1.3, 0.42], [1.6, 1.15], [1.5, 0.65], [1.7, 0.72], [1.8, 0.49]], "other_bands'_tops_eV": ["2.63 (unfinished)"], "moved_with_spin": false, "rise_in_the_cell's_pressure_from_start_to_top_GPa": 0.58}, "notes_on_the_results": {"doubts": ["The motion across the top is chiefly that of other atoms, so the barrier of the hopping atom's own step may differ."]}}, {"cell": 2, "solution_energy_eV": {"r²SCAN": 3.27, "PBEsol": 3.02, "RPBE": 2.92}, "end_over_start_eV": {"PBEsol": 0.1, "RPBE": 0.13}, "log10_of_the_hop's_rate_per_s": {"100 °C": {"r²SCAN": -3.1, "PBEsol": -5.5, "RPBE": -3.7, "spread": 2.4}, "400 °C": {"r²SCAN": 4.3, "PBEsol": 3.0, "RPBE": 3.9, "spread": 1.3}}, "in_r²SCAN": {"start's_distance_from_the_void_Å": 1.1, "at_the_start": {"neighbours": {"Nb": {"count": 6, "shortest_Å": 2.79, "mean_Å": 3.01}, "Ni": {"count": 9, "shortest_Å": 2.51, "mean_Å": 3.0}}, "charge_e": 0.76, "volume_Å³": 18.8, "moment_μB": 0.0, "atoms_near": "Ni -1.88 -0.93 -1.39; Ni 2.56 -0.23 -0.75; Nb -2.31 1.51 0.42; Ni -2.01 -1.43 1.35; Nb 1.29 2.45 -0.49; Nb 2.11 0.37 1.93; Ni 2.04 -1.90 0.95; Ni -1.31 1.43 -2.25; Nb -0.18 -2.99 0.13; Ni -0.10 2.42 1.79; Nb 0.13 -0.59 -3.14; Ni -1.35 0.49 2.86; Ni 1.43 -2.51 -1.58; Nb 0.07 -1.59 2.97; Ni -0.92 3.35 -0.68"}, "host_atoms_displaced_over_1_Å_at_the_start": {"Nb": 1, "Ni": 2}, "rise_in_the_cell's_pressure_on_insertion_GPa": 4.67, "estimated_change_at_a_relaxed_volume_eV": {"solution_energy": -0.44, "barrier": -0.18}, "at_the_top": {"neighbours": {"Nb": {"count": 7, "shortest_Å": 2.71, "mean_Å": 3.25}, "Ni": {"count": 9, "shortest_Å": 2.46, "mean_Å": 3.0}}, "charge_e": 0.78, "volume_Å³": 19.3, "moment_μB": 0.0}, "moving_most_across_the_top": "Ni, 4.5 Å from the guest", "at_the_end": {"neighbours": {"Nb": {"count": 6, "shortest_Å": 2.85, "mean_Å": 3.07}, "Ni": {"count": 9, "shortest_Å": 2.57, "mean_Å": 2.82}}, "charge_e": 0.71, "volume_Å³": 18.1, "moment_μB": 0.0}, "jump_Å": 3.35, "neighbours_left_behind": 9, "other_atoms_that_moved_over_1_Å": ["Ni 2.7", "Ni 1.9", "Nb 1.6", "Ni 1.5", "Ni 1.2", "Ni 1.2", "Ni 1.1", "Nb 1.1"], "band": [[0.0, 0.0], [0.4, 0.21], [1.0, 0.55], [1.5, 0.88], [1.9, 0.87], [2.0], [2.3, 0.84], [2.9, 0.82], [3.3, 0.51], [3.4, 0.28], [3.4, -0.12]], "other_bands'_tops_eV": ["1.14"], "moved_with_spin": false, "rise_in_the_cell's_pressure_from_start_to_top_GPa": 0.88}}, {"cell": 2, "took_the_site_of_a_host_atom": "Nb", "solution_energy_eV": {"r²SCAN": 2.83, "PBEsol": 2.65, "RPBE": 2.53}, "barrier_eV": {"r²SCAN": 1.58, "PBEsol": 1.65, "RPBE": 1.43}, "top_over_the_element_eV": {"r²SCAN": 4.41, "PBEsol": 4.3, "RPBE": 3.96}, "end_over_start_eV": {"r²SCAN": 0.62, "PBEsol": 0.56, "RPBE": 0.58}, "log10_of_the_hop's_rate_per_s": {"100 °C": {"r²SCAN": -8.4, "PBEsol": -9.4, "RPBE": -6.5, "spread": 2.9}, "400 °C": {"r²SCAN": 1.3, "PBEsol": 0.8, "RPBE": 2.4, "spread": 1.6}}, "in_r²SCAN": {"start's_distance_from_the_void_Å": 1.5, "at_the_start": {"neighbours": {"Nb": {"count": 5, "shortest_Å": 2.82, "mean_Å": 3.15}, "Ni": {"count": 12, "shortest_Å": 2.4, "mean_Å": 2.96}}, "charge_e": 0.95, "volume_Å³": 18.1, "moment_μB": 0.0}, "host_atoms_displaced_over_1_Å_at_the_start": {"Nb": 2, "Ni": 3}, "rise_in_the_cell's_pressure_on_insertion_GPa": 4.71, "estimated_change_at_a_relaxed_volume_eV": {"solution_energy": -0.45, "barrier": -0.17}, "at_the_top": {"neighbours": {"Nb": {"count": 8, "shortest_Å": 2.88, "mean_Å": 3.46}, "Ni": {"count": 10, "shortest_Å": 2.47, "mean_Å": 2.94}}, "charge_e": 0.92, "volume_Å³": 18.8, "moment_μB": 0.0, "atoms_near": "Ni 2.45 0.27 -0.26; Ni -1.68 1.22 1.48; Ni -0.51 -1.61 -2.01; Ni -2.22 -1.34 0.44; Ni 1.19 0.38 -2.48; Nb 0.09 -2.86 0.31; Nb 0.94 2.45 1.38; Ni -0.92 2.93 -0.23; Nb -0.20 0.04 3.17; Ni 2.12 -1.55 -1.87; Ni -2.54 -0.35 -1.97; Ni -2.73 1.78 -0.82; Nb -0.84 1.86 -2.73; Nb 1.47 2.80 -1.34; Ni -1.02 -2.19 2.48"}, "moving_most_across_the_top": "Nb, 2.9 Å from the guest", "at_the_end": {"neighbours": {"Nb": {"count": 7, "shortest_Å": 2.93, "mean_Å": 3.32}, "Ni": {"count": 10, "shortest_Å": 2.36, "mean_Å": 2.83}}, "charge_e": 0.73, "volume_Å³": 17.4, "moment_μB": 0.0}, "jump_Å": 2.27, "neighbours_left_behind": 6, "other_atoms_that_moved_over_1_Å": ["Ni 2.6", "Nb 2.2", "Ni 2.0", "Nb 1.5", "Ni 1.2"], "band": [[0.0, 0.0], [0.4, 0.41], [0.7, 1.08], [1.0, 1.1], [1.4, 1.44], [1.6, 1.58], [1.9, 1.51], [2.1, 1.38], [2.2, 0.83], [2.3, 0.66], [2.3, 0.55]], "other_bands'_tops_eV": ["1.66"], "proposed_paths_that_gave_no_band": 1, "moved_with_spin": false, "rise_in_the_cell's_pressure_from_start_to_top_GPa": 0.85}}, {"cell": 3, "took_the_site_of_a_host_atom": "Nb", "solution_energy_eV": {"r²SCAN": 0.0, "PBEsol": -0.15, "RPBE": -0.21}, "barrier_eV": {"r²SCAN": 2.58, "PBEsol": 2.51, "RPBE": 2.39}, "top_over_the_element_eV": {"r²SCAN": 2.58, "PBEsol": 2.36, "RPBE": 2.18}, "end_over_start_eV": {"r²SCAN": 2.02, "PBEsol": 1.92, "RPBE": 1.85}, "log10_of_the_hop's_rate_per_s": {"100 °C": {"r²SCAN": -22.0, "PBEsol": -21.0, "RPBE": -19.3, "spread": 2.7}, "400 °C": {"r²SCAN": -6.2, "PBEsol": -5.7, "RPBE": -4.7, "spread": 1.5}}, "in_r²SCAN": {"start's_distance_from_the_void_Å": 2.0, "at_the_start": {"neighbours": {"Nb": {"count": 8, "shortest_Å": 3.17, "mean_Å": 3.54}, "Ni": {"count": 12, "shortest_Å": 2.59, "mean_Å": 3.06}}, "charge_e": 1.23, "volume_Å³": 18.9, "moment_μB": 0.0, "atoms_near": "Ni -0.79 -2.12 -1.26; Ni -0.48 1.93 1.80; Ni 2.58 0.51 0.82; Ni -1.04 -2.22 1.26; Ni -0.31 2.83 -0.50; Ni -2.27 1.56 -1.39; Ni 1.83 -1.53 1.99; Ni 2.11 2.09 -1.01; Nb -0.33 -0.44 3.13; Nb -0.06 1.76 -2.68; Nb 2.50 -0.07 -2.03; Ni 0.27 -0.64 -3.22; Ni 1.48 -2.37 -1.83; Nb -3.18 -0.90 -0.57; Ni -2.68 -0.48 2.01"}, "host_atoms_displaced_over_1_Å_at_the_start": {"Nb": 1, "Ni": 3}, "rise_in_the_cell's_pressure_on_insertion_GPa": 4.6, "estimated_change_at_a_relaxed_volume_eV": {"solution_energy": -0.43, "barrier": -0.03}, "at_the_top": {"neighbours": {"Nb": {"count": 6, "shortest_Å": 2.8, "mean_Å": 3.43}, "Ni": {"count": 12, "shortest_Å": 2.53, "mean_Å": 3.03}}, "charge_e": 0.99, "volume_Å³": 18.8, "moment_μB": 0.0}, "moving_most_across_the_top": "Ni, 3.1 Å from the guest", "at_the_end": {"neighbours": {"Nb": {"count": 6, "shortest_Å": 2.82, "mean_Å": 3.39}, "Ni": {"count": 11, "shortest_Å": 2.52, "mean_Å": 2.89}}, "charge_e": 1.02, "volume_Å³": 18.3, "moment_μB": 0.0}, "jump_Å": 3.58, "neighbours_left_behind": 13, "other_atoms_that_moved_over_1_Å": ["Ni 3.6", "Ni 3.3", "Ni 2.5", "Nb 2.0", "Ni 1.2"], "band": [[0.0, 0.0], [0.4, 1.77], [0.7, 0.87], [1.3, 0.82], [1.5, 2.26], [3.1, 2.58], [3.6, 2.02]], "other_bands'_tops_eV": ["3.63 (to no well)"], "moved_with_spin": false, "rise_in_the_cell's_pressure_from_start_to_top_GPa": 0.16}}, {"cell": 3, "took_the_site_of_a_host_atom": "Nb", "solution_energy_eV": {"r²SCAN": 2.0, "PBEsol": 1.8, "RPBE": 1.77}, "barrier_eV": {"r²SCAN": 1.51, "PBEsol": 1.72, "RPBE": 1.46}, "top_over_the_element_eV": {"r²SCAN": 3.5, "PBEsol": 3.52, "RPBE": 3.23}, "end_over_start_eV": {"r²SCAN": 0.06, "PBEsol": 0.13, "RPBE": 0.06}, "log10_of_the_hop's_rate_per_s": {"100 °C": {"r²SCAN": -7.4, "PBEsol": -10.3, "RPBE": -6.8, "spread": 3.5}, "400 °C": {"r²SCAN": 1.9, "PBEsol": 0.3, "RPBE": 2.2, "spread": 1.9}}, "in_r²SCAN": {"start's_distance_from_the_void_Å": 1.7, "at_the_start": {"neighbours": {"Nb": {"count": 8, "shortest_Å": 2.86, "mean_Å": 3.38}, "Ni": {"count": 9, "shortest_Å": 2.57, "mean_Å": 2.96}}, "charge_e": 0.97, "volume_Å³": 18.9, "moment_μB": 0.0, "atoms_near": "Ni 1.47 1.32 1.64; Ni -2.61 0.13 0.14; Ni -1.46 -1.28 1.83; Ni 2.11 1.32 -0.99; Ni 0.43 -2.46 1.02; Nb -0.37 2.59 -1.14; Ni -1.97 -2.18 -0.40; Ni 0.68 0.83 -3.00; Nb -1.68 -0.34 -2.74; Nb 0.04 -2.84 -1.61; Nb 2.98 -0.75 1.21; Nb 0.64 -0.70 3.24; Nb 2.45 -1.07 -2.09; Ni -2.39 2.65 0.32; Nb -0.68 2.80 2.15"}, "host_atoms_displaced_over_1_Å_at_the_start": {"Nb": 1, "Ni": 1}, "rise_in_the_cell's_pressure_on_insertion_GPa": 4.54, "estimated_change_at_a_relaxed_volume_eV": {"solution_energy": -0.42, "barrier": -0.28}, "at_the_top": {"neighbours": {"Nb": {"count": 8, "shortest_Å": 3.0, "mean_Å": 3.51}, "Ni": {"count": 10, "shortest_Å": 2.44, "mean_Å": 3.03}}, "charge_e": 1.09, "volume_Å³": 19.5, "moment_μB": 0.0, "atoms_near": "Ni -1.50 1.55 1.14; Ni 0.33 1.72 -1.90; Ni 0.75 -2.53 -0.56; Ni 1.88 2.02 0.02; Ni -1.50 -2.31 0.40; Nb 0.73 -0.83 -2.79; Nb 1.71 -0.78 2.56; Nb -1.27 -0.42 2.90; Ni 2.57 0.73 -1.90; Ni 3.26 -0.03 0.38; Ni -3.07 -0.81 1.15; Ni 0.65 1.34 3.17; Nb -1.78 -2.27 -2.02"}, "moving_most_across_the_top": "Ni, 2.4 Å from the guest", "at_the_end": {"neighbours": {"Nb": {"count": 9, "shortest_Å": 2.87, "mean_Å": 3.44}, "Ni": {"count": 9, "shortest_Å": 2.52, "mean_Å": 2.97}}, "charge_e": 1.02, "volume_Å³": 19.1, "moment_μB": 0.0}, "jump_Å": 2.48, "neighbours_left_behind": 9, "other_atoms_that_moved_over_1_Å": ["Nb 2.3", "Nb 2.3", "Ni 2.0", "Ni 1.3", "Ni 1.1", "Ni 1.0"], "band": [[0.0, 0.0], [0.2, 0.11], [0.3, 0.41], [0.8, 0.67], [0.9, 1.02], [1.5, 1.31], [1.9, 1.51], [2.0, 1.35], [2.1, 1.16], [2.3, 0.32], [2.5, 0.02]], "other_bands'_tops_eV": ["1.59"], "proposed_paths_that_gave_no_band": 1, "moved_with_spin": false, "rise_in_the_cell's_pressure_from_start_to_top_GPa": 1.35}}], "run_times": ["a search for paths on the learned potential PET-MAD-S 1.6 (101 atoms): 2,594 s on 16 vCPUs (AMD EPYC).", "r²SCAN relaxations and elastic bands in our DFT code, for a guest in a void, 7 runs (101 atoms): 33 to 104 s each on one H100.", "searches for saddles and their ends with a learned potential, and not DFT, 6 runs (101 atoms): 4 to 108 s each on one shared H100.", "searches for lower electronic states, and single points in r²SCAN, PBEsol and RPBE, in our DFT code, 6 runs (101 atoms): 115 to 127 s each on one H100.", "r²SCAN relaxation of an element's crystal in our DFT code (4 atoms): 338 s on 8 vCPUs (AMD EPYC).", "PBEsol relaxation of an element's crystal in our DFT code (4 atoms): 19 s on 8 vCPUs (AMD EPYC).", "RPBE relaxation of an element's crystal in our DFT code (4 atoms): 20 s on 8 vCPUs (AMD EPYC).", "searches for lower electronic states, and single points in r²SCAN, PBEsol and RPBE, in our DFT code, 3 runs (100 atoms): 40 to 52 s each on one H200."]}